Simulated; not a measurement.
{"formula": "LiTl2AsF6", "space_group": "Fm-3m", "property": "effective masses", "method": {"name": "r²SCAN without spin–orbit coupling or phonons, as the bare bands' conductivity masses, averaged over each edge's carriers at 300 K", "program": "The DFT code and BoltzTraP2 26.3.1"}, "notes": ["The distance to the next band is the least at one k-point, among the states within 0.1 eV of the edge.", "Spin–orbit coupling on its heavy atoms can change the masses markedly.", "The remaining notes are on the crystal's structure and ground state.", "Without spin–orbit coupling, the gap in r²SCAN of a halide of Tl or Pb is typically about 10% too narrow.", "With spin–orbit coupling a gap in r²SCAN is usually too narrow, so it needn't be nearer the real one than the gap without."], "caution": "Some of these results are doubtful; see the notes after them.", "structure": {"cell": {"a": 8.381}, "sites": [["Li", "4a", 0, 0, 0], ["Tl", "8c", 0.25, 0.25, 0.25], ["As", "4b", 0.5, 0.5, 0.5], ["F", "24e", 0.2528, 0, 0]], "relaxed_in": "r²SCAN", "starting_structure": "a calculated one from the Alexandria database"}, "values": {"electron_mass_mₑ": 1.3, "electron_density_of_states_mass_mₑ": 4.7, "effective_density_of_conduction_states_at_300_K_per_cm3": 2.6e+20, "conduction_bottom_at": "W", "distance_to_the_next_conduction_band_eV": 0.31, "hole_mass_mₑ": 3.9, "hole_density_of_states_mass_mₑ": 12, "effective_density_of_valence_states_at_300_K_per_cm3": 1e+21, "valence_top_at": "X", "distance_to_the_next_valence_band_eV": 0.66}, "ground_state": {"method": "r²SCAN", "program": "dft", "energy_above_hull_meV_per_atom": 89, "magnetic_order": "none"}, "notes_on_the_results": {"on_the_method": {"known_error": "We have no test on bands as narrow as its holes', whose masses depend strongly on the functional, and whose real carriers often hop as small polarons."}}, "run_times": {"this_property": ["r²SCAN single point with band energies, 3 runs (10 atoms, 4×4×4 k-mesh): from 7 s (bands at 20 k-points) to 15 s (bands at 85 k-points) on 4 vCPUs (Intel Xeon), summing to 33 s.", "r²SCAN single point with band energies, 2 runs (10 atoms, 4×4×4 k-mesh, bands at 320 k-points): 10 to 11 s each on 16 vCPUs (Intel Xeon).", "BoltzTraP2, band interpolation and Boltzmann transport (10 atoms, 4 bands, 238 irreducible k-points): 4 s on 4 vCPUs (AMD EPYC).", "Together these used 8.1 vCPU-minutes."]}}